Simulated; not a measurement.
{"formula": "Ti4MnFe", "space_group": "P4/mmm", "property": "electric field gradients and quadrupole couplings", "method": {"name": "r²SCAN", "program": "dft", "known_error": "In our tests on 74 crystals, none a known magnet or with a U, 83 quadrupole couplings lay typically 10% from the measured ones, but small ones can be far off, and in four salts with nearly degenerate d orbitals Fe's Mössbauer splittings were mostly 1.6 to 3 times too large."}, "notes": ["The gradients are for atoms at rest. Vzz is the tensor's principal value of largest size. A coupling is the size of eQVzz/h, for the isotope's tabulated quadrupole moment Q (Stone, IAEA, INDC(NDS)-0833, 2021). A site's number counts its element's sites in the structure's order.", "The gradients are those of the magnetic state, whose order, uneven filling of the orbitals or slight distortion can give a site a gradient or an asymmetry that the structure's symmetry forbids. Where it makes a site's atoms differ, the largest is given. An NQR line leaves out the hyperfine field of that order, which would split it.", "The remaining notes are on the crystal's structure and ground state.", "r²SCAN puts the magnetic metals Cr, Fe and Co too low in energy beside many of their compounds, so one that has been made can seem unstable, most of all where that element is among its competing phases.", "r²SCAN can give a metal moments that are too large, or that the real one lacks, and can choose the wrong order."], "caution": "Some of these results are doubtful; see the notes after them.", "values": {"sites": {"Ti1": {"Vzz_1e21_V_per_m2": -0.17, "asymmetry": 0.0, "isotope": "49Ti", "quadrupole_coupling_size_MHz": 1.01, "highest_NQR_line_MHz": 0.217}, "Ti2": {"Vzz_1e21_V_per_m2": 0.93, "asymmetry": 0.0, "isotope": "49Ti", "quadrupole_coupling_size_MHz": 5.54, "highest_NQR_line_MHz": 1.19}, "Mn": {"Vzz_1e21_V_per_m2": 0.5, "asymmetry": 0.0, "Vzz_axis": "along c", "isotope": "55Mn", "quadrupole_coupling_size_MHz": 3.96, "highest_NQR_line_MHz": 1.19}, "Fe": {"Vzz_1e21_V_per_m2": -0.24, "asymmetry": 0.0}}}, "structure": {"cell": {"a": 3.037, "c": 9.611}, "sites": [["Ti", "2g", 0, 0, 0.3519], ["Ti", "2h", 0.5, 0.5, 0.1454], ["Mn", "1a", 0, 0, 0], ["Fe", "1d", 0.5, 0.5, 0.5]], "relaxed_in": "r²SCAN", "starting_structure": "a calculated one from the Alexandria database"}, "ground_state": {"method": "r²SCAN", "program": "dft", "energy_above_hull_meV_per_atom": 40, "magnetic_order": "ferrimagnetic"}, "notes_on_the_results": {"notes": ["By Löwdin's projections, Mn's d orbitals hold 6.05 electrons, and dxy + dx²−y² − (dxz + dyz)/2 − dz² is −0.06, with z along the axis of Vzz. These counts move charge from anions to cations, so they compare only between sites with like neighbours, and to about 0.03 electron. A positive imbalance makes Vzz more positive, but uneven p orbitals, which aren't counted, often outweigh it.", "At Ti1, Ti2 and Fe, a coarser mesh of k-points may change the gradient by up to a quarter, or by 0.04 × 10²¹ V/m² where it is small."]}, "run_times": {"this_property": ["r²SCAN single point with electric field gradients, 2 runs (6 atoms, spin-polarised): 48 s (2,250 k-points) and 75 s (4,332 k-points) on 16 vCPUs (AMD EPYC).", "r²SCAN single point (6 atoms, 972 k-points, spin-polarised): 63 s on 4 vCPUs (AMD EPYC).", "Together these used 37 vCPU-minutes."]}}